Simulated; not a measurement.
{"formula": "LiIrPt2", "space_group": "Cmmm", "property": "electric field gradients and quadrupole couplings", "method": {"name": "r²SCAN", "program": "dft", "known_error": "These runs use's own PAW data, which differ from the ground state's."}, "notes": ["The gradients are for atoms at rest. Vzz is the tensor's principal value of largest size. A coupling is the size of eQVzz/h, for the isotope's tabulated quadrupole moment Q (Stone, IAEA, INDC(NDS)-0833, 2021).", "Spin–orbit coupling is left out, which can move the gradients at and beside Ir and Pt. In our tests it moved some heavy elements' by next to nothing, and Bi's in Bi₂Se₃ by over half.", "We haven't compared a gradient at Pt with measurement, so the known error doesn't cover it."], "caution": "Some of these results are doubtful; see the notes after them.", "values": {"sites": {"Li": {"Vzz_1e21_V_per_m2": 0.12, "asymmetry": 0.35, "isotope": "7Li", "quadrupole_coupling_size_MHz": 0.117, "highest_NQR_line_MHz": 0.06}, "Ir": {"Vzz_1e21_V_per_m2": 5.43, "asymmetry": 0.44, "Vzz_axis": "along c (towards a neighbouring Ir)", "isotope": "191Ir", "quadrupole_coupling_size_MHz": 107, "highest_NQR_line_MHz": 55.3}, "Pt": {"Vzz_1e21_V_per_m2": 10.4, "asymmetry": 0.24}}}, "structure": {"cell": {"a": 5.433, "b": 7.651, "c": 2.703}, "sites": [["Li", "2a", 0, 0, 0], ["Ir", "2b", 0.5, 0, 0], ["Pt", "4f", 0.25, 0.25, 0.5]], "relaxed_in": "r²SCAN", "starting_structure": "a calculated one from the Alexandria database"}, "ground_state": {"method": "r²SCAN", "program": "dft", "energy_above_hull_meV_per_atom": 0, "magnetic_order": "none"}, "notes_on_the_results": {"notes": ["By Löwdin's projections in the DFT code, Ir's d orbitals hold 7.98 electrons, and dxy + dx²−y² − (dxz + dyz)/2 − dz² is +0.24, with z along the axis of Vzz. These counts move charge from anions to cations, so they compare only between sites with like neighbours, and to about 0.03 electron. A positive imbalance makes Vzz more positive, but uneven p orbitals, which aren't counted, often outweigh it.", "The gradient at Pt is what is left of large parts that cancel.", "The gradient at Ir is less sure than the known error says.", "At Li and Pt, a coarser mesh of k-points may change the gradient by up to a quarter, or by 0.04 × 10²¹ V/m² where it is small."]}, "run_times": {"this_property": ["r²SCAN single point with electric field gradients (4 atoms, 18,522 k-points): 5.6 min on 4 vCPUs (Intel Xeon).", "r²SCAN single point with electric field gradients on a coarser k-mesh as a check (4 atoms, 6,750 k-points): 84 s on 4 vCPUs (Intel Xeon).", "r²SCAN single point (4 atoms, 3,456 k-points): 14 s on 4 vCPUs (AMD EPYC).", "Together these used 29 vCPU-minutes."]}}